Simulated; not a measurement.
{"formula": "Ba2MgZn3In4", "space_group": "P-4m2", "property": "Bader charges", "method": {"name": "r²SCAN, with Bader's analysis of the density", "program": "our DFT code", "known_error": "In our tests on over 100 crystals, our DFT code's and VASP's mean charges of an element differed by 0.01 e in the median, and by about 0.3 e at most, in perchlorates, where our DFT code's match a calculation with all the electrons."}, "notes": ["Sites are numbered by element in the order of the structure's list, and are given only where an element's atoms differ by 0.05 e or more.", "A Bader charge is not an oxidation state: in a salt it's usually smaller, and in an alloy it also counts how the atoms share the space.", "Our own script averages the atoms' charges, and gives any maximum of the density on a bond between two like atoms of a non-metal or metalloid to those atoms.", "Electrons between the atoms, as in an electride, count as an atom's unless the density has a maximum there."], "structure": {"cell": {"a": 4.733, "c": 11.792}, "sites": [["Ba", "2g", 0, 0.5, 0.2534], ["Mg", "1a", 0, 0, 0], ["Zn", "1b", 0.5, 0.5, 0], ["Zn", "2g", 0, 0.5, 0.6328], ["In", "1c", 0.5, 0.5, 0.5], ["In", "1d", 0, 0, 0.5], ["In", "2g", 0, 0.5, 0.8644]], "relaxed_in": "r²SCAN", "starting_structure": "a calculated one from the Alexandria database"}, "values": {"mean_charges_e": {"Ba": 1.22, "Mg": 1.35, "Zn": -0.38, "In": -0.66}, "charges_of_unlike_sites_e": {"In1": -0.23, "In2": -0.22, "In3": -1.1}, "mean_basin_volumes_Å3": {"Ba": 28.5, "Mg": 9.1, "Zn": 22.9, "In": 32.3}}, "ground_state": {"method": "r²SCAN", "program": "our DFT code", "energy_above_hull_meV_per_atom": 62, "magnetic_order": "none"}, "run_times": {"this_property": ["Our DFT code, r²SCAN single point with Bader charges (10 atoms, 384 k-points): 38 s on 4 vCPUs (AMD EPYC)."]}}